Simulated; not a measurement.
{"film": "amorphous In–Hf oxide (In:Hf = 5:1)", "defect": "one added H", "series": "Added H atoms in amorphous In–Hf oxide (In:Hf = 5:1), from site to site", "method": "Plane-wave PAW DFT in our DFT code, at the one k-point (¼, ¼, ¼) and at the film's own fixed lattice. r²SCAN found the structures, with the middle of a smooth cutoff at 330 eV in the searches and then at 540 eV. HSE06, DD-PBE0 and HISS are single points at those structures, at 510 eV. DD-PBE0 has 1/ε∞ = 0.243 of exact exchange, by the film's calculated ε∞, and HISS is a double range-separated hybrid. An even number of electrons was relaxed without spin, and then tested for a lower magnetic state in r²SCAN, but in the hybrids only at saddles with a narrow gap. \"HSE06, relaxed\" is no single point, but has each structure converged again in HSE06. At each charge DFT relaxed starting structures about the site, and for a full shell that stayed there a learned potential proposed more. The lowest form at the site was taken, which needn't be the lowest in the cell. Where hops were searched, it then settled, step by step, into any lower minimum that it reaches with its electrons kept, either over less than 0.2 eV or, if that minimum is no hop away, by a way no higher than its lowest hop. Values are for the settled form unless they say otherwise. H was searched throughout one sphere, of radius 3.5 Å about an O, so its forms lie at different places. At +1 it's a hydroxyl. At −1 it was searched as H⁻ on metal, and separately as a hydroxyl beside two electrons that metals trap within 4.2 Å of the H, and a level takes the lower of those in each method unless it says otherwise. That second search mostly began by drawing two metals together as the O between them made way, or by making room for a lone pair on any Sn, Sb or Ge. It had no learned potential, hops or settling, so how fast its form arises is unknown, and charge 0 wasn't started from it. A formation energy has the Fermi level at the conduction edge, counts O from ½O₂ and H from ½H₂ at rest, and has Kumagai and Oba's correction for a charge's images. A level (q/q′) is the Fermi level at which those charges tie. Levels are counted from the same method's conduction edge in the perfect cell, with its atoms at rest, so a negative one is in the gap and a positive one in the band. That edge is at Γ, from a 2×2×2 mesh. Electrons that spread over more than a quarter of the atoms are the band's, and give no value. Atoms' shares and charges, lengths and harmonic wavenumbers are r²SCAN's. A free energy adds the ideal gas and three modes for each atom that comes or goes, and no other change in the film's vibrations or edges. To see whether the glass itself had relaxed, each full shell's form was undone, with any missing O put back in the best of up to 25 holes. A form one hop away wasn't, and may include such a gain. It's the end of one of the lowest few hops, and others may end lower. A metal counts as bonded to O and to H within 2.65 and 2.45 Å for In and 2.75 and 2.45 Å for Hf. A bond to O is broken or made if it passes that by 0.15 Å on both sides. Coordinates are in Å from the O, the vacant site, the H or the middle of two H.", "film's_making": "The film is modelled by 6 cubic and periodic cells of 155 atoms, with no surface and no hydrogen of their own. They're fully oxidised (In at +3, Hf at +4), so no cation dopes them, and they have no carriers. A learned potential cooled each from a melt, at 30 K/ps from 1,900 to 700 K, at no pressure. Its cations began mixed at random, and cells so small can't show whether they would separate. 5 more of this film's cells were dropped for beginning to crystallise. r²SCAN relaxed the cells to zero pressure, though a cube keeps a shear stress, mostly of 1 to 2 GPa, and aged them: it put a vacancy (neutral, and +2) or a proton at each O, or a hydride beside each metal atom, relaxed, undid that and relaxed again, and kept forms that were over 0.04 eV lower with no O–O or metal–metal bond. A wider search can still find lower ones. A sputtered or ALD film isn't made so, and its structure may differ.", "known_errors": "A random sample of defects was repeated, across some tens of amorphous oxides of In or Sn with various other cations. At the same structures, 34 r²SCAN levels differed in VASP by 0.03 eV, and 70 formation energies by 0.05 (root mean squares; 2 and 4% of the gap). From each method's conduction edge, 136 levels lay on average 0.53 eV higher in r²SCAN than in the RPA with G₀W₀'s edge, and 0.38 higher in HSE06 (20 and 14% of G₀W₀'s gap). DD-PBE0's and HISS's differed from the RPA's by 2 and 4% of it (root mean squares), though their gaps are 19 and 23% wider. None of those was a one-electron level, or that of a hydroxyl's own search. At 16 sites in ten oxides with other cations than In, Ga and Zn, about 50% more starts were added to r²SCAN's search for a hydroxyl at −1. Fourteen kept their energy within 0.05 eV. One came out 0.09 eV higher, and one 0.74 lower, which lowers its level by about a third of r²SCAN's gap. The following tests are of the same methods in amorphous In–Ga–Zn oxides. At 34 sites r²SCAN's search was repeated with twice the effort and another seed. Of their 60 forms, 49 kept their energy within 0.05 eV. Seven came out lower, by up to 0.4 eV (about 30% of r²SCAN's gap), and four higher, by up to 0.75. Forms in five compositions were relaxed again in cells eight times as large, in r²SCAN at the lower cutoff and with no new search. Some bare vacancies then gave their electrons to the band, and fell by 0.4 to 1.5 eV (30% of r²SCAN's gap or more), so the small cell can hold forms that a film wouldn't. They were all three neutral ones whose filled level lay within 0.3 eV of the conduction edge, three of 13 from there to 0.7, and seven of nine at +1 within 0.6, but none of 13 deeper forms. With electrons kept at the defect, 39 levels moved by 0.05 eV (root mean square; 4% of that gap), and 81 formation energies by 0.06, but 20 others, in which more than five atoms move over 0.5 Å, by 0.18 (15%). Those tests were made before the hydroxyl was searched at −1. With about twice the starts its energy stayed within 0.05 eV at 17 of 24 sites, fell at six, by up to 0.3 eV (about 25% of r²SCAN's gap), and rose at one, by 0.4. A site then also starts from the whole cell's other minima, which lowered about one in eight, by a median of 0.3 eV and up to 1.2. Others may be missed by as much. In cells eight times as large, 20 forms with two electrons trapped beside one H were relaxed again too. Five of the nine whose filled level lay over r²SCAN's conduction edge or within 0.3 eV of it gave them to the band, but none of 11 deeper ones. With their electrons kept, their levels moved by 0.05 eV (root mean square; 3% of r²SCAN's gap). With the hydroxyl, 13 r²SCAN levels differed in VASP by 0.02 eV (2% of the gap), and 11 lay on average 0.57 eV over the RPA's, HSE06's 0.36 over, DD-PBE0's 0.04 under and HISS's 0.06 over (19, 12, 1 and 2% of G₀W₀'s gap). The correction for images puts its whole charge at the H, which by a model of two point charges lowers its level by about 0.02 eV.", "lab_check": "Nothing that this method gives for defects in this film has been checked against measurements. Against six measured amorphous oxides with Sn or Mg, HSE06's gaps were on average 31% too narrow, and HISS's and DD-PBE0's 12 and 15% off (root mean squares). What follows is of the same method in oxides of In, Ga and Zn alone. We found no measured thermodynamic level or formation energy of this defect in an amorphous film, so those and their trends with composition are unchecked. r²SCAN and HSE06 make H a shallow donor in crystalline ZnO, In₂O₃ and β-Ga₂O₃, as H or muonium is observed to be, while DD-PBE0 and HISS put its (+1/−1) level 0.3 eV under β-Ga₂O₃'s conduction edge. In dense amorphous InGaZnO₄ each method makes the lowest H⁺ stabler than the lowest H⁻ up to the conduction edge, in all eight cells, and in HSE06 no neutral atom was stable at any of 58 sites, as measured carriers and muons imply. A hydroxyl beside two trapped electrons, which was searched after that check, is stabler than the cell's lowest H⁺ at the edge in one of them in DD-PBE0 and HISS, and in none in r²SCAN or HSE06. With no bar set, H⁻'s filled level there (at the 50 or so sites where it stood out from the valence band) was on average 27% shallower in HSE06 than a measured state that grows with H but may be OH's, and 3 to 6% deeper in HISS and DD-PBE0. Five of hydrogen's harmonic wavenumbers in crystalline ZnO and In₂O₃ were 5.3% from measured ones in r²SCAN (root mean square, with the stretches' anharmonicity taken out), which just misses our bar of 5%. HSE06's gap of amorphous InGaZnO₄ is 21% under measured ones, and DD-PBE0's and HISS's are 8 to 9% over.", "cell": {"atoms": "In50 Hf10 O95", "side_Å": 12.64, "film's_density_g/cm³": 7.47}, "site": "cell 1, site 151, an O that was chosen at random, apart from its cell's others", "cell's_gap_eV": {"r²SCAN": 1.62, "HSE06": 2.54, "DD-PBE0": 3.18, "HISS": 3.42, "HSE06, relaxed": 2.63}, "calculated_static_permittivity_in_the_correction": 18.2, "charges": [{"charge": "+1", "starting_structures": "56, of which 19 went to another place or bonding", "hydrogen_is": "a hydroxyl", "hydrogen": [{"nearest_O_Å": 0.967, "next_O_Å": 2.33, "between_those_O_Å": 3.29, "nearest_O's_metals": "In at 2.14 Å (5 O), In at 2.22 Å (6 O), In at 2.32 Å (6 O)", "Bader_charge_e": 0.58}], "from_the_chosen_site_Å": 1.08, "film's_change": {"furthest_move": "In by 0.19 Å"}, "atoms_within_3.5_Å_xyz": "H 0.00 0.00 0.00; O 0.37 0.88 0.19; O -0.62 -2.23 -0.23; O -2.29 0.43 0.58; O -0.14 -1.12 2.34; In -1.03 1.91 1.44; In -0.06 1.93 -1.84; In 1.24 -2.18 0.94; O -1.07 0.28 -2.44; In 2.58 1.00 0.26; In -1.97 -1.53 1.32; O 2.59 -1.11 -0.26; O 2.08 1.16 -1.79; In -1.37 -1.79 -2.18; O -0.64 3.30 -0.21", "H's_wavenumbers_cm⁻¹": [3695, 806, 699], "formation_energy_eV": {"r²SCAN": -0.79, "HSE06": -0.66, "DD-PBE0": -0.38, "HISS": -0.37, "HSE06, relaxed": -0.63}, "of_which_the_images'_correction_in_r²SCAN_eV": 0.09, "to_add_for_a_free_energy_eV": {"for its H, against 0.05 bar of H₂": {"250 °C": 0.56}}}, {"charge": "0", "searched_without": "any start from the hydroxyl beside trapped electrons, which with one electron may be a form too, and the lowest", "starting_structures": "2, of which 2 gave electrons to the conduction band", "no_form": "r²SCAN found none here, and the hybrids weren't tried."}, {"charge": "−1", "searched_as": "H⁻ on metal", "starting_structures": "45, of which 7 went to another place or bonding and 10 gave electrons to the conduction band", "hydrogen_is": "H on metal", "hydrogen": [{"nearest_O_Å": 2.339, "its_metals": "In at 1.80 Å (5 O), Hf at 2.06 Å (6 O)", "Bader_charge_e": -0.5}], "from_the_chosen_site_Å": 3.06, "film's_change": {"furthest_move": "O by 0.54 Å", "move_over_0.5_Å": "1 O"}, "atoms_within_3.5_Å_xyz": "H 0.00 0.00 0.00; In -0.10 1.06 -1.45; Hf 0.77 -1.39 1.31; O -1.03 -0.52 2.04; O 0.67 -2.20 -0.59; O 1.41 0.65 1.81; In -0.45 1.55 2.20; O -2.03 1.74 -0.79; O 1.21 2.48 -0.47; O -1.52 -0.29 -2.50; In -1.10 -2.20 -1.74; O 1.23 0.20 -2.80; O 3.30 0.16 -0.65; In 2.90 1.76 0.64", "H's_wavenumbers_cm⁻¹": [1755, 796, 655], "highest_filled_Kohn–Sham_level_with_over_8%_on_H,_where_near_or_over_the_valence_edge_eV": {"r²SCAN": -1.14, "HSE06": -1.95, "DD-PBE0": -2.58, "HISS": -2.74, "HSE06, relaxed": -2.0}, "formation_energy_eV": {"r²SCAN": 1.36, "HSE06": 1.22, "DD-PBE0": 0.93, "HISS": 0.83, "HSE06, relaxed": 1.18}, "of_which_the_images'_correction_in_r²SCAN_eV": 0.08, "to_add_for_a_free_energy_eV": {"for its H, against 0.05 bar of H₂": {"100 °C": 0.31, "250 °C": 0.43}}}, {"charge": "−1", "searched_as": "a hydroxyl beside two trapped electrons", "starting_structures": "85, of which 7 went to another place or bonding, 51 gave electrons to the conduction band and 13 trapped their charge elsewhere in the film. The structure given was relaxed from a minimum of another search in this cell", "hydrogen_is": "a hydroxyl", "hydrogen": [{"nearest_O_Å": 0.995, "next_O_Å": 1.69, "between_those_O_Å": 2.66, "nearest_O's_metals": "Hf at 2.09 Å (6 O), In at 2.33 Å (5 O)", "Bader_charge_e": 0.59}], "trapped_electrons": {"of_the_highest_filled_level": "In with 3 O has 21% (and gains 0.60 e), In with 5 O has 16% (and gains 0.44 e)", "closest_of_those_metals": "In–In at 2.80 Å, against 3.47 in the perfect film"}, "from_the_chosen_site_Å": 2.94, "film's_change": {"furthest_move": "O by 1.48 Å", "move_over_0.5_Å": "5 O and 1 In", "bonds_broken": "3 In–O and 1 Hf–O", "bonds_made": "5 In–O"}, "atoms_within_3.5_Å_xyz": "H 0.00 0.00 0.00; O -0.45 -0.88 -0.11; O 1.16 1.23 0.00; In 1.94 -0.37 -1.28; O -2.01 1.27 -0.03; Hf -2.14 -0.60 1.08; In -0.23 2.33 -1.01; In 1.02 -0.98 2.17; O -0.25 0.70 -2.49; O -0.80 0.21 2.48; O 2.58 -0.71 0.72; In -1.44 -0.97 -2.22; O 1.04 -1.98 -2.14; In 2.94 1.54 1.12", "H's_wavenumbers_cm⁻¹": [3089, 1135, 1009], "trapped_electrons'_Kohn–Sham_level_eV": {"r²SCAN": -0.2, "HSE06": -0.68, "DD-PBE0": -1.3, "HISS": -1.12, "HSE06, relaxed": -0.92}, "formation_energy_eV": {"r²SCAN": 1.53, "HSE06": 1.36, "DD-PBE0": 1.08, "HISS": 1.21, "HSE06, relaxed": 1.31}, "of_which_the_images'_correction_in_r²SCAN_eV": 0.07, "relaxed_at_+1,_in_r²SCAN_at_the_lower_cutoff": {"over_the_form_given_at_+1_eV": 0.26, "film's_furthest_atom_from_its_first_place_Å": 0.57}}], "level_(+1/−1)_from_the_conduction_edge_eV": {"r²SCAN": 1.07, "HSE06": 0.94, "DD-PBE0": 0.65, "HISS": 0.6, "HSE06, relaxed": 0.91}, "that_level_with_each_form_at_−1_eV": {"searched as H⁻ on metal": {"r²SCAN": 1.07, "HSE06": 0.94, "DD-PBE0": 0.65, "HISS": 0.6, "HSE06, relaxed": 0.91}, "searched as a hydroxyl beside two trapped electrons": {"r²SCAN": 1.16, "HSE06": 1.01, "DD-PBE0": 0.73, "HISS": 0.79, "HSE06, relaxed": 0.97}}, "stable_charge_at_the_conduction_edge,_before_any_hop": {"r²SCAN": "+1", "HSE06": "+1", "DD-PBE0": "+1", "HISS": "+1", "HSE06, relaxed": "+1"}, "those_methods_agree_on_it": true, "repeats": [{"method": "r²SCAN in VASP 6.6.1, with its usual PAW potentials (In_d, Hf_pv, O and H), at 600 eV and at the same k-point and structures. Where a filled level lies within 0.5 eV of the conduction edge, the lower of a singlet and a triplet is taken. A charged cell's PBEsol start warns of BRMIX, as it begins from neutral atoms. The gases, the alignment, the gap and the edge are VASP's own, the last two from a run at Γ alone.", "cell's_gap_eV": 1.6, "formation_energy_by_charge,_with_the_first_form_at_−1_eV": {"+1": -0.78, "−1": 1.38}, "level_(+1/−1)_with_the_first_form_at_−1,_from_the_conduction_edge_eV": 1.08}], "notes": ["In the second form at −1, in r²SCAN, the highest filled level lies over the conduction edge or within 0.3 eV of it, so in a larger cell the band may take its electrons."], "note_on_the_runs": "A run of rough relaxations has up to four, with the time of all and the steps of the longest.", "run_times": ["rough r²SCAN relaxations of a search, in our DFT code, 57 runs (155 to 156 atoms): 101 to 2,732 s each on 4 vCPUs (AMD EPYC, AMD EPYC 9755, Intel Xeon).", "relaxations with a learned potential, and not DFT, 2 runs (156 atoms): 7 to 10 s each on one shared H100.", "r²SCAN relaxation and single point, in our DFT code, 4 runs (155 to 156 atoms): 275 to 475 s each on 8 vCPUs (AMD EPYC, AMD EPYC 9755, Intel Xeon).", "single points in HSE06, DD-PBE0, HISS, with the search for lower states, in our DFT code, 2 runs (156 atoms): 837 to 883 s each on 16 vCPUs (AMD EPYC).", "HSE06 relaxation and single point, in our DFT code, 2 runs (156 atoms): 525 to 592 s each on 16 vCPUs (AMD EPYC).", "r²SCAN force constants by finite differences, in our DFT code, 3 runs (156 atoms): 235 to 680 s each on 8 vCPUs (AMD EPYC, AMD EPYC 9755).", "the molecule H₂ in each method, in our DFT code (2 atoms): 69 s on one H200.", "single points in HSE06, DD-PBE0, HISS, with the search for lower states, in our DFT code, 2 runs (155 to 156 atoms): 44 to 56 s each on one H100.", "HSE06 relaxation and single point, in our DFT code, 2 runs (155 to 156 atoms): 23 to 27 s each on one H100.", "single points in r²SCAN, HSE06, DD-PBE0, HISS, with the search for lower states, in our DFT code (155 atoms): 121 s on one H100.", "single points in HSE06, with the search for lower states, in our DFT code (155 atoms): 41 s on one H100."]}